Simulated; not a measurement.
{"formula": "C24H22N8O8Zn", "space_group": "P-1", "property": "electric field gradients and quadrupole couplings", "method": {"name": "r²SCAN+rVV10", "program": "dft", "known_error": "In our tests on 74 crystals, 83 quadrupole couplings of various elements lay typically 10% from the measured ones, and within 25% four times in five, though small ones can be far off."}, "notes": ["The gradients are for atoms at rest. Vzz is the tensor's principal value of largest size. A coupling is the size of eQVzz/h, for the isotope's tabulated quadrupole moment Q (Stone, IAEA, INDC(NDS)-0833, 2021). A site's number counts its element's sites in the structure's order.", "Our tests had no ²H, and no ¹⁴N in a molecule. Where water or a CH₃, NH₃ or NH₄ group turns, a measured coupling is an average, and can be far smaller.", "The remaining notes are on the crystal's structure and ground state.", "In a crystal of molecules, the gap in r²SCAN+rVV10 was typically 35 to 45% narrower than by G₀W₀ in our tests."], "caution": "Some of these results are doubtful; see the notes after them.", "structure": {"cell": {"a": 7.269, "b": 8.647, "c": 9.72, "alpha": 96.5, "beta": 103.41, "gamma": 93.52}, "sites": [["Zn", "1a", 0, 0, 0], ["C", "2i", 0.0657, 0.8746, 0.2828], ["C", "2i", 0.1003, 0.6956, 0.0992], ["C", "2i", 0.1172, 0.7718, 0.3812], ["C", "2i", 0.1539, 0.5858, 0.1898], ["C", "2i", 0.1635, 0.6233, 0.3351], ["C", "2i", 0.2222, 0.511, 0.4332], ["C", "2i", 0.3066, 0.4162, 0.6373], ["C", "2i", 0.3141, 0.304, 0.5214], ["C", "2i", 0.3535, 0.3854, 0.7781], ["C", "2i", 0.3693, 0.1558, 0.5457], ["C", "2i", 0.408, 0.2376, 0.8001], ["C", "2i", 0.4159, 0.1249, 0.6858], ["O", "2i", 0.131, 0.7987, 0.7398], ["O", "2i", 0.1952, 0.1738, 0.1385], ["O", "2i", 0.263, 0.9398, 0.9428], ["O", "2i", 0.4227, 0.7749, 0.8443], ["N", "2i", 0.0578, 0.8383, 0.1439], ["N", "2i", 0.2466, 0.5453, 0.577], ["N", "2i", 0.2612, 0.3665, 0.3958], ["N", "2i", 0.2728, 0.8381, 0.8421], ["H", "2i", 0.0294, 0.9908, 0.3146], ["H", "2i", 0.0911, 0.6698, -0.014], ["H", "2i", 0.1207, 0.8089, 0.4921], ["H", "2i", 0.1917, 0.4734, 0.1492], ["H", "2i", 0.2062, 0.2392, 0.2314], ["H", "2i", 0.2197, 0.6462, 0.6319], ["H", "2i", 0.3239, 0.1699, 0.1264], ["H", "2i", 0.3492, 0.4731, 0.866], ["H", "2i", 0.3755, 0.0693, 0.4576], ["H", "2i", 0.4471, 0.2075, 0.9076], ["H", "2i", 0.4625, 0.0118, 0.7091]], "relaxed_in": "r²SCAN+rVV10", "starting_structure": "a measured one from the Crystallography Open Database"}, "values": {"sites": {"Zn": {"Vzz_1e21_V_per_m2": -7.72, "asymmetry": 0.72, "isotope": "67Zn", "quadrupole_coupling_size_MHz": 22.8, "highest_NQR_line_MHz": 6.31}, "C1": {"Vzz_1e21_V_per_m2": 3.18, "asymmetry": 0.82}, "C2": {"Vzz_1e21_V_per_m2": 2.9, "asymmetry": 0.79}, "C3": {"Vzz_1e21_V_per_m2": 2.7, "asymmetry": 0.13}, "C4": {"Vzz_1e21_V_per_m2": 2.84, "asymmetry": 0.13}, "C5": {"Vzz_1e21_V_per_m2": 3.18, "asymmetry": 0.42}, "C6": {"Vzz_1e21_V_per_m2": -1.89, "asymmetry": 0.19}, "C7": {"Vzz_1e21_V_per_m2": -2.72, "asymmetry": 0.09}, "C8": {"Vzz_1e21_V_per_m2": -2.16, "asymmetry": 0.51}, "C9": {"Vzz_1e21_V_per_m2": 2.1, "asymmetry": 0.42}, "C10": {"Vzz_1e21_V_per_m2": 2.51, "asymmetry": 0.24}, "C11": {"Vzz_1e21_V_per_m2": 3.06, "asymmetry": 0.15}, "C12": {"Vzz_1e21_V_per_m2": 2.56, "asymmetry": 0.11}, "O1": {"Vzz_1e21_V_per_m2": 21.3, "asymmetry": 0.82, "isotope": "17O", "quadrupole_coupling_size_MHz": 13.2, "highest_NQR_line_MHz": 3.6}, "O2": {"Vzz_1e21_V_per_m2": -14.2, "asymmetry": 0.63, "isotope": "17O", "quadrupole_coupling_size_MHz": 8.77, "highest_NQR_line_MHz": 2.47}, "O3": {"Vzz_1e21_V_per_m2": 21.5, "asymmetry": 0.72, "isotope": "17O", "quadrupole_coupling_size_MHz": 13.3, "highest_NQR_line_MHz": 3.69}, "O4": {"Vzz_1e21_V_per_m2": 21.5, "asymmetry": 0.91, "isotope": "17O", "quadrupole_coupling_size_MHz": 13.3, "highest_NQR_line_MHz": 3.58}, "N1": {"Vzz_1e21_V_per_m2": -6.48, "asymmetry": 0.12, "Vzz_axis": "at 59° to its shortest bond (to C)", "isotope": "14N", "quadrupole_coupling_size_MHz": 3.2, "highest_NQR_line_MHz": 2.5}, "N2": {"Vzz_1e21_V_per_m2": -5.14, "asymmetry": 0.47, "Vzz_axis": "at 90° to the line to its nearest atom, an H", "isotope": "14N", "quadrupole_coupling_size_MHz": 2.54, "highest_NQR_line_MHz": 2.2}, "N3": {"Vzz_1e21_V_per_m2": -6.58, "asymmetry": 0.34, "Vzz_axis": "at 53° to its shortest bond (to C)", "isotope": "14N", "quadrupole_coupling_size_MHz": 3.25, "highest_NQR_line_MHz": 2.71}, "N4": {"Vzz_1e21_V_per_m2": 0.41, "asymmetry": 0.85, "Vzz_axis": "towards a neighbouring O", "isotope": "14N", "quadrupole_coupling_size_MHz": 0.201, "highest_NQR_line_MHz": 0.193}, "H1": {"Vzz_1e21_V_per_m2": 2.73, "asymmetry": 0.08, "isotope": "2H", "quadrupole_coupling_size_MHz": 0.188, "highest_NQR_line_MHz": 0.145}, "H2": {"Vzz_1e21_V_per_m2": 2.83, "asymmetry": 0.07, "isotope": "2H", "quadrupole_coupling_size_MHz": 0.196, "highest_NQR_line_MHz": 0.15}, "H3": {"Vzz_1e21_V_per_m2": 2.8, "asymmetry": 0.09, "isotope": "2H", "quadrupole_coupling_size_MHz": 0.194, "highest_NQR_line_MHz": 0.149}, "H4": {"Vzz_1e21_V_per_m2": 2.83, "asymmetry": 0.06, "isotope": "2H", "quadrupole_coupling_size_MHz": 0.195, "highest_NQR_line_MHz": 0.149}, "H5": {"Vzz_1e21_V_per_m2": 2.88, "asymmetry": 0.12, "isotope": "2H", "quadrupole_coupling_size_MHz": 0.199, "highest_NQR_line_MHz": 0.155}, "H6": {"Vzz_1e21_V_per_m2": 2.92, "asymmetry": 0.18, "isotope": "2H", "quadrupole_coupling_size_MHz": 0.202, "highest_NQR_line_MHz": 0.161}, "H7": {"Vzz_1e21_V_per_m2": 3.82, "asymmetry": 0.12, "isotope": "2H", "quadrupole_coupling_size_MHz": 0.264, "highest_NQR_line_MHz": 0.206}, "H8": {"Vzz_1e21_V_per_m2": 2.91, "asymmetry": 0.07, "isotope": "2H", "quadrupole_coupling_size_MHz": 0.201, "highest_NQR_line_MHz": 0.154}, "H9": {"Vzz_1e21_V_per_m2": 2.9, "asymmetry": 0.06, "isotope": "2H", "quadrupole_coupling_size_MHz": 0.2, "highest_NQR_line_MHz": 0.153}, "H10": {"Vzz_1e21_V_per_m2": 2.81, "asymmetry": 0.06, "isotope": "2H", "quadrupole_coupling_size_MHz": 0.194, "highest_NQR_line_MHz": 0.148}, "H11": {"Vzz_1e21_V_per_m2": 2.88, "asymmetry": 0.07, "isotope": "2H", "quadrupole_coupling_size_MHz": 0.199, "highest_NQR_line_MHz": 0.152}}}, "ground_state": {"method": "r²SCAN+rVV10", "program": "dft", "energy_above_hull_meV_per_atom": 301, "magnetic_order": "none"}, "notes_on_the_results": {"notes": ["By Löwdin's projections, N1's p orbital along the axis of Vzz holds 1.58 electrons, and the two across it 1.20 each on average; N2's p orbital along the axis of Vzz holds 1.52 electrons, and the two across it 1.25 each on average; N3's p orbital along the axis of Vzz holds 1.53 electrons, and the two across it 1.20 each on average. These counts move charge from anions to cations, so they compare only between sites with like neighbours, and to about 0.03 electron. In our tests such counts followed large changes of a gradient, but not always those of about 10%.", "Where the asymmetry is near 1, Vzz's sign and axis say little.", "The remaining notes are on the crystal's structure and ground state.", "Its volume ends 5% smaller than in the measured structure from which it began. The calculation leaves out thermal and zero-point expansion."]}, "run_times": {"this_property": ["r²SCAN+rVV10 single point with electric field gradients (63 atoms, 72 k-points): 57 s on 16 vCPUs (Intel Xeon).", "r²SCAN+rVV10 single point (63 atoms, 72 k-points): 55 s on 16 vCPUs (Intel Xeon).", "Together these used 30 vCPU-minutes."]}}